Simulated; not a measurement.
{"formula": "LiTlF4", "space_group": "I4_1/a", "property": "Bader charges", "method": {"name": "r²SCAN, with Bader's analysis of the density", "program": "our DFT code", "known_error": "In our tests on over 100 crystals, our DFT code's and VASP's mean charges of an element differed by 0.01 e in the median, and by about 0.3 e at most, in perchlorates, where our DFT code's match a calculation with all the electrons."}, "notes": ["A Bader charge is not an oxidation state: in a salt it's usually smaller, and in an alloy it also counts how the atoms share the space.", "Our own script averages the atoms' charges, and gives any maximum of the density on a bond between two like atoms of a non-metal or metalloid to those atoms.", "The values leave out spin–orbit coupling.", "The remaining notes are on the crystal's structure and ground state.", "The gap of a halide in r²SCAN is typically 25 to 35% too narrow, by our tests."], "structure": {"origin_choice": 2, "cell": {"a": 5.149, "c": 10.648}, "sites": [["Li", "4a", 0, 0.25, 0.125], ["Tl", "4b", 0, 0.25, 0.625], ["F", "16f", 0.1682, 0.0263, 0.7932]], "relaxed_in": "r²SCAN", "starting_structure": "a calculated one, made by putting other elements into a structure from the Materials Project or the Crystallography Open Database and relaxing it with the learned potential PET-OMat"}, "values": {"mean_charges_e": {"Li": 0.92, "Tl": 2.0, "F": -0.73}, "mean_basin_volumes_Å3": {"Li": 3.0, "Tl": 13.6, "F": 13.5}}, "ground_state": {"method": "r²SCAN", "program": "our DFT code", "energy_above_hull_meV_per_atom": 0, "magnetic_order": "none"}, "run_times": {"this_property": ["Our DFT code, r²SCAN single point with Bader charges (12 atoms, 245 k-points): 7 s on 4 vCPUs (AMD EPYC)."]}}